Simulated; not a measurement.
{"formula": "LaPdAg2", "space_group": "Cmcm", "property": "optical response and colour of a metal", "method": {"name": "r²SCAN", "program": "dft", "known_error": "In our tests on 21 metals, its reflectance near 633 nm missed the measured one by 4 percentage points in the median, but by 19 to 28 in copper, TiN and AuAl₂, and in an earlier test by 38 in VN."}, "notes": ["The spectrum is that of independent particles, without local fields or spin–orbit coupling. The free electrons' damping isn't calculated, but taken as 0.1 eV. The transitions between bands are smeared by 0.1 eV, and their lifetimes, which would smooth peaks and dips, are left out.", "A reflectance is a flat surface's at normal incidence, and the colour is that of its mirror reflection in daylight. They and ε are means over polarisations. The film is free-standing and has that mean ε, and the sunlight is AM1.5G. The sphere is far smaller than the wavelength, and a value for a range is a mean over photon energy.", "r²SCAN puts the filled d bands of Ag too high, so any transitions from them begin too low, in a true metal by some tenths of an eV. r²SCAN misplaces the f levels of La, so the transitions from or to them are unreliable.", "The lowest plasmon is taken as the first energy at which ε₁ rises through zero with an ε₂ under 2, or under 5 if that zero is sharp. The strongest peak of energy loss can lie far higher. Over 8 eV ε₁ often grazes zero, so the plasmon can be many eV wide, and another zero could have counted. Its energy hasn't been tested against measurement."], "structure": {"cell": {"a": 4.466, "b": 10.046, "c": 7.696}, "sites": [["La", "4c", 0, 0.0753, 0.25], ["Pd", "4c", 0, 0.7877, 0.25], ["Ag", "8f", 0, 0.3646, 0.0557]], "relaxed_in": "r²SCAN", "starting_structure": "a calculated one from the Open Quantum Materials Database"}, "values": {"unscreened_plasma_energy_of_free_electrons_eV": 3.66, "least_unscreened_plasma_energy_over_polarisations_eV": 2.38, "polarisation_of_plasmon_and_onset": "along c", "lowest_plasmon_eV": 8.41, "interband_onset_eV": null, "reflectance_percent": {"450 nm": 44, "550 nm": 49, "633 nm": 56, "650 nm": 58}, "permittivity_at_633_nm": {"ε1": -4.0, "ε2": 14}, "interband_ε2": {"0.5 eV": 49, "0.75 eV": 38, "1 eV": 33, "1.25 eV": 26, "1.5 eV": 22, "2 eV": 13, "3 eV": 10, "5 eV": 6.7}, "plasmonic_quality_−ε1/ε2_at_633_nm": 0.3, "colour_CIELAB": {"L*": 76, "a*": 4, "b*": 6, "C*": 7}, "sunlight_absorbed_by_an_opaque_piece_percent": 43, "daylight_through_a_10_nm_film_percent": 35, "width_of_hyperbolic_range_eV": 0.0, "absorption_of_a_small_sphere_in_water_um2_per_um3": {"400 to 700 nm": 22, "700 to 1350 nm": 5.9}, "mean_interband_ε2_from_800_to_2500_nm": 32}, "ground_state": {"method": "r²SCAN", "program": "dft", "energy_above_hull_meV_per_atom": 8, "magnetic_order": "none"}, "notes_on_the_results": {"notes": ["The DFT code found the electrons' ground state again for the spectrum, with its own PAW datasets, at the structure that an earlier build had relaxed. The spectrum's ε₁ includes, at each photon energy, the part from the empty bands above those that are summed, and from the atoms' cores where their datasets allow that.", "The free electrons' plasma energy is 3.66 eV (4.1 along a, 2.4 along b and 4.2 along c). The plasmon is given for light polarised along c, where the crystal conducts best. That polarisation's ε₁ first rises through zero at 2.56 eV, but with an ε₂ of 8.3 that is too damped to count as a plasmon. The lowest zero that is sharp, or has little loss, is the plasmon at 8.41 eV.", "For light polarised along c, the ε₂ of the transitions between bands is already over 1 at 0.3 eV, the lowest energy that is looked at, so no onset is given. A clear window, in which it stays under 1 just above the plasmon, is looked for only where the plasmon lies under 5 eV.", "At 633 nm, by axis, ε is −9.0 + 13i along a, 2.2 + 17i along b and −5.3 + 11i along c. Depending on the polarisation, it reflects 64% along a, 49% along b and 56% along c, a contrast of 15 points.", "The absorption of a small sphere of it in water has no strong, clear peak between 0.5 and 5 eV, but rises to 71 μm² per μm³ by 5 eV. The sphere's plasmon needs ε₁ near −3.5 and a small ε₂.", "From 1.41 eV to 3.99 eV, ε₁ is negative for one polarisation and positive for another, and that is the widest of several such stretches. But to count as hyperbolic it has to be larger in size than ε₂ in both, and no such range is 0.05 eV wide. Within that stretch it comes nearest at 2.92 eV, where ε is −2.8 + 8.9i along a, 3.9 + 12i along b and 0.52 + 8.7i along c.", "ε₁ only grazes zero at the plasmon of 8.41 eV, so a small change in ε₁ would remove that crossing. At energies just above the plasmon it stays under 0.01, and it turns negative again at 8.47 eV. Its widest positive stretch after that is from 9.25 eV to 21.08 eV."]}, "run_times": {"this_property": ["r²SCAN single point with independent-particle optics (8 atoms, 400 k-points, 87 empty bands, k·p interpolation between 200 of the k-points): 45 s on 16 vCPUs (Intel Xeon)."]}}